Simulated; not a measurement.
{"formula": "PdZn4", "space_group": "Cmmm", "property": "relaxed structure and formation energy", "method": {"name": "r²SCAN", "program": "dft", "known_error": "On alloys and other crystals with few anions or none in our tests, it missed measured formation enthalpies by 0.05 eV per atom and volumes by 1.5% on average. Its competing phases and elements may have used any of our builds. Put on one zero, their energies agreed within 0.13 meV per atom in nine of ten, but about one magnetic run in fifty ended in another state."}, "notes": ["A learned potential took the relaxation's first steps, and DFT finished it. No distortion of lower symmetry was looked for, except any that an order of spins or orbitals brings, so the crystal may be unstable against one.", "The hull is built from a list of measured and predicted phases of these elements, in the same method. Most of those were relaxed by a learned potential and then loosely by DFT, which in a few left the potential's cell as it was.", "In our tests the cohesive energies of 22 transition metals missed by 0.4 eV per atom on average, and a compound carries its elements' errors in proportion.", "The states at the Fermi level are averaged over about 0.1 eV.", "A label such as Zn1 counts that element's sites, in the structure's order.", "The formation energy is relative to fcc Pd (ferromagnetic in r²SCAN, unlike the real metal; the moments lower that metal by about 10 meV per Pd atom) and hcp Zn.", "Our list of phases has no other structure of this formula, so none was compared."], "values": {"formation_energy_eV_per_atom": -0.211, "energy_above_hull_meV_per_atom": 105, "cohesive_energy_eV_per_atom": 2.21, "band_gap_eV": 0.0, "states_at_fermi_level_per_eV_per_atom": 0.24, "unenhanced_sommerfeld_coefficient_mJ_per_K2_per_mol_of_atoms": 0.57, "density_g_per_cm3": 8.58, "volume_Å3_per_atom": 14.23, "magnetic_order": "none", "dimensions_of_bonding": 3, "is_polar": false, "nearest_neighbours_Å": {"Zn–Zn": 2.46, "Pd–Zn": 2.55}, "neighbours": {"Pd": "10 Zn (2 at 2.55 and 8 at 2.76 Å) and 2 Pd at 2.74 Å [cuboctahedron]", "Zn1": "10 Zn at 2.46 to 3.00 Å and 1 Pd at 2.55 Å", "Zn2": "9 Zn at 2.67 to 3.00 Å and 4 Pd at 2.76 Å"}, "lowest_mixture_of_other_formulas": [{"formula": "Pd2Zn11", "space_group": "I-43m", "share_of_atoms": 0.52, "formation_energy_eV_per_atom": -0.261, "structure_is_by_analogy": true}, {"formula": "PdZn3", "space_group": "I4/mmm", "share_of_atoms": 0.48, "formation_energy_eV_per_atom": -0.376, "structure_is_from": "the Materials Project"}], "energy_above_that_mixture_meV_per_atom": 105}, "structure": {"cell": {"a": 3.966, "b": 13.104, "c": 2.739}, "sites": [["Pd", "2a", 0, 0, 0], ["Zn", "4i", 0, 0.1943, 0], ["Zn", "4j", 0, 0.398, 0.5]], "relaxed_in": "r²SCAN", "before_relaxation": {"source": "a calculated one from the Alexandria database", "space_group": "Cmmm", "cell": {"a": 3.994, "b": 13.421, "c": 2.781}, "sites": [["Pd", "2a", 0, 0, 0], ["Zn", "4i", 0, 0.1933, 0], ["Zn", "4j", 0, 0.3998, 0.5]]}}, "notes_on_the_results": {"notes": ["No lower state came from starting with parallel spins."]}, "run_times": {"relaxation_and_ground_state": ["The learned potential PET-MAD, first guess at the structure, which DFT may not use (5 atoms): 16 s on 4 vCPUs (AMD EPYC).", "r²SCAN single point, 5 runs (5 atoms): from 4 s to 18 s (both of those: 432 k-points, spin-polarised, light settings) on 4 vCPUs, summing to 47 s.", "r²SCAN relaxation (5 atoms, 486 k-points, 6 steps): 16 s on 4 vCPUs (Intel Xeon).", "r²SCAN relaxation (5 atoms, 1,296 k-points, 5 steps): 10 s on 16 vCPUs (Intel Xeon).", "r²SCAN single point with band energies (5 atoms, 560 k-points, bands at 496 k-points): 13 s on 4 vCPUs (Intel Xeon).", "Together these used 8.8 vCPU-minutes."]}}